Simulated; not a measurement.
{"formula": "Ba3WO6", "space_group": "R-3", "property": "phonon spectrum", "method": {"name": "harmonic phonons by finite displacements in r²SCAN", "program": "The DFT code for the forces and phonopy 4.13 for the interpolation, with our own scripts for the force constants and sums", "known_error": "In our tests of r²SCAN on insulators without moments, the highest optical frequency at Γ, without any longitudinal shift, was typically 1.3% from the measured one (91 crystals) and the entropy at 298 K 1.2% (62), with nine in ten within about 6 and 4%, but one soft polar mode was 30% too low."}, "notes": ["The force constants are from frozen waves at 4 distinct wavevectors, on a superlattice that is at least 14 Å across.", "The LO–TO splitting is from Born charges and ε∞ found by perturbation theory with r²SCAN.", "The sums over the modes are given whether or not the crystal survives to each temperature, and leave out anharmonicity and thermal expansion.", "An instability between the calculated wavevectors could be missed, as could a weak one to a uniform strain.", "The Debye temperature is that of a Debye spectrum with the same mean frequency, and can lie far from the usual one, which rests on the sound waves.", "Wavevectors q are in the reciprocal axes of the conventional cell.", "The values leave out spin–orbit coupling.", "The remaining notes are on the crystal's structure and ground state.", "In a wide-gap oxide of Ti, V, Nb, Ta, Mo or W, the gap in r²SCAN is typically 0 to 15% below the measured edge of absorption, by our tests."], "caution": "Some of these results are doubtful; see the notes after them.", "values": {"has_imaginary_modes": false, "highest_frequency_cm-1": 769, "optical_frequencies_at_gamma_cm-1": [63, 63, 68, 84, 86, 86, 87, 87, 92, 98, 112, 112, 128, 133, 136, 136, 141, 141, 150, 150, 151, 185, 185, 191, 194, 194, 237, 239, 239, 271, 271, 277, 281, 316, 317, 317, 369, 381, 381, 400, 406, 406, 408, 432, 432, 466, 489, 489, 497, 511, 511, 516, 516, 575, 575, 755, 767], "frequencies_at_zone_boundary_cm-1": {"q = (1/2, 0, 1/2)": [41, 44, 49, 53, 66, 74, 75, 82, 86, 89, 91, 93, 101, 104, 109, 111, 129, 129, 131, 143, 151, 154, 163, 164, 177, 179, 185, 191, 193, 229, 235, 252, 258, 272, 284, 286, 323, 330, 338, 352, 382, 398, 409, 410, 418, 428, 430, 438, 473, 494, 496, 497, 509, 529, 537, 549, 608, 619, 755, 768], "q = (0, 1/2, 1)": [46, 54, 56, 59, 60, 60, 74, 78, 80, 84, 90, 99, 104, 115, 116, 127, 129, 132, 132, 136, 140, 147, 152, 162, 173, 177, 181, 188, 194, 227, 230, 241, 254, 264, 284, 288, 311, 325, 332, 359, 393, 403, 405, 412, 415, 432, 437, 446, 460, 488, 495, 515, 520, 524, 549, 572, 588, 618, 756, 768], "q = (0, 0, 3/2)": [52, 52, 58, 58, 70, 80, 81, 81, 84, 87, 87, 98, 101, 101, 117, 117, 123, 136, 137, 137, 147, 154, 154, 154, 172, 172, 174, 174, 183, 226, 234, 234, 256, 256, 288, 298, 341, 353, 353, 359, 375, 375, 412, 425, 425, 430, 437, 437, 482, 501, 501, 519, 519, 550, 550, 579, 579, 579, 757, 769]}, "dispersion_cm-1": {"(ζ, 0, 0)": {"ζ = 0": [0, 0, 0, 63, 64, 67, 84, 86, 87, 87, 87, 92, 98, 112, 112, 128, 133, 136, 141, 141, 143, 150, 151, 174, 185, 185, 191, 194, 194, 237, 239, 240, 271, 271, 277, 281, 316, 317, 369, 377, 381, 400, 406, 406, 408, 420, 432, 432, 466, 489, 497, 509, 511, 511, 516, 575, 575, 642, 755, 767], "ζ = 3/4*": [43, 46, 53, 60, 61, 70, 77, 80, 83, 86, 97, 98, 102, 104, 112, 120, 124, 125, 138, 139, 149, 154, 156, 159, 175, 177, 180, 183, 187, 227, 235, 243, 257, 264, 285, 292, 322, 332, 339, 361, 375, 396, 408, 415, 423, 428, 436, 438, 471, 494, 501, 505, 517, 527, 548, 564, 594, 607, 755, 768], "ζ = 3/2": [46, 54, 56, 59, 60, 60, 74, 78, 80, 84, 90, 99, 104, 115, 116, 127, 129, 132, 132, 136, 140, 147, 152, 162, 173, 177, 181, 188, 194, 227, 230, 241, 254, 264, 284, 288, 311, 325, 332, 359, 393, 403, 405, 412, 415, 432, 437, 446, 460, 488, 495, 515, 520, 524, 549, 572, 588, 618, 756, 768]}, "(ζ, ζ, 0)": {"ζ = 0": [0, 0, 0, 63, 64, 67, 84, 86, 87, 87, 87, 92, 98, 112, 112, 128, 133, 136, 141, 141, 143, 150, 151, 174, 185, 185, 191, 194, 194, 237, 239, 240, 271, 271, 277, 281, 316, 317, 369, 377, 381, 400, 406, 406, 408, 420, 432, 432, 466, 489, 497, 509, 511, 511, 516, 575, 575, 642, 755, 767], "ζ = 1/3*": [36, 45, 59, 62, 65, 68, 76, 79, 82, 85, 92, 98, 103, 104, 114, 120, 125, 131, 135, 140, 151, 152, 158, 162, 176, 179, 183, 186, 193, 228, 234, 243, 258, 269, 284, 288, 313, 330, 334, 352, 387, 403, 409, 413, 416, 427, 435, 440, 466, 491, 493, 507, 516, 525, 541, 572, 585, 625, 757, 767], "ζ = 1/2": [46, 54, 56, 59, 60, 60, 74, 78, 80, 84, 90, 99, 104, 115, 116, 127, 129, 132, 132, 136, 140, 147, 152, 162, 173, 177, 181, 188, 194, 227, 230, 241, 254, 264, 284, 288, 311, 325, 332, 359, 393, 403, 405, 412, 415, 432, 437, 446, 460, 488, 495, 515, 520, 524, 549, 572, 588, 618, 756, 768]}, "(0, 0, ζ)": {"ζ = 0": [0, 0, 0, 63, 63, 68, 84, 86, 86, 87, 87, 92, 98, 112, 112, 133, 135, 136, 136, 141, 141, 150, 150, 174, 185, 185, 191, 194, 194, 237, 239, 239, 271, 271, 278, 281, 317, 317, 368, 381, 381, 400, 400, 406, 406, 408, 432, 432, 476, 489, 489, 511, 511, 516, 516, 575, 575, 639, 755, 767], "ζ = 3/4*": [28, 28, 49, 61, 61, 73, 78, 78, 85, 87, 87, 95, 100, 106, 106, 126, 126, 135, 135, 138, 144, 157, 157, 161, 177, 177, 184, 184, 188, 229, 243, 243, 262, 262, 282, 288, 328, 328, 335, 377, 377, 382, 405, 417, 417, 425, 437, 437, 477, 490, 490, 512, 512, 531, 531, 583, 583, 608, 752, 769], "ζ = 3/2": [52, 52, 58, 58, 70, 80, 81, 81, 84, 87, 87, 98, 101, 101, 117, 117, 123, 136, 137, 137, 147, 154, 154, 154, 172, 172, 174, 174, 183, 226, 234, 234, 256, 256, 288, 298, 341, 353, 353, 359, 375, 375, 412, 425, 425, 430, 437, 437, 482, 501, 501, 519, 519, 550, 550, 579, 579, 579, 757, 769]}}, "density_of_states": {"bin_width_cm-1": 40, "percent_of_modes": [2, 11, 13, 13, 10, 4, 5, 5, 5, 3, 10, 2, 7, 4, 3, 2, 0, 0, 2, 2]}, "mean_frequency_cm-1": 278, "mean_frequency_by_element_cm-1": {"Ba": 105, "W": 179, "O": 380}, "debye_temperature_of_the_mean_frequency_K": 533, "widest_gap_cm-1": 110, "branch_groups": [{"branches": 29, "range_cm-1": [0, 194], "kinetic_energy_percent": {"Ba": 61, "O": 24, "W": 15}}, {"branches": 7, "range_cm-1": [225, 298], "kinetic_energy_percent": {"O": 96}}, {"branches": 12, "range_cm-1": [311, 446], "kinetic_energy_percent": {"O": 89, "W": 10}}, {"branches": 10, "range_cm-1": [460, 642], "kinetic_energy_percent": {"O": 97}}, {"branches": 1, "range_cm-1": [752, 758], "kinetic_energy_percent": {"O": 100}}, {"branches": 1, "range_cm-1": [767, 769], "kinetic_energy_percent": {"O": 100}}], "zero_point_energy_meV_per_atom": 51.7, "vibrational_free_energy_meV_per_atom": {"50 K": 51, "100 K": 48, "200 K": 33, "298 K": 10, "600 K": -101, "1000 K": -305}, "vibrational_entropy_J_per_K_mol_atoms": {"50 K": 3.2, "100 K": 9.0, "200 K": 19.1, "298 K": 26.8, "600 K": 42.5, "1000 K": 54.8}, "isochoric_heat_capacity_J_per_K_mol_atoms": {"50 K": 5.7, "100 K": 11.3, "200 K": 17.7, "298 K": 20.8, "600 K": 23.7, "1000 K": 24.5}, "isochoric_specific_heat_at_298_K_J_per_g_K": 0.3, "mean_on_site_force_constant_N_per_m": {"Ba": 109, "W": 534, "O": 163}, "rms_displacement_along_one_axis_at_298_K_Å": null, "rms_displacement_along_one_axis_at_0_K_Å": null, "rms_displacement_by_axis_at_298_K_Å": null}, "structure": {"cell": {"a": 10.314, "c": 12.033}, "sites": [["Ba", "18f", 0.0392, 0.269, 0.2076], ["W", "3a", 0, 0, 0], ["W", "3b", 0, 0, 0.5], ["O", "18f", 0.0245, 0.1633, 0.9059], ["O", "18f", 0.0229, 0.1674, 0.4105]], "relaxed_in": "r²SCAN", "starting_structure": "a calculated one from the Alexandria database"}, "ground_state": {"method": "r²SCAN", "program": "dft", "energy_above_hull_meV_per_atom": 66, "magnetic_order": "none"}, "notes_on_the_results": {"notes": ["No mode is imaginary at the wavevectors that were calculated. Between them the interpolation dips to 7i cm⁻¹ in a few modes, which is probably its own error. Calculated directly at q = (0, 0, 3/8), where it gave 5i, the lowest mode is 17 cm⁻¹.", "The optical frequencies at Γ are without the shift of the longitudinal modes, which takes none above the highest.", "The zone's boundary is listed only where a wave doubles the cell. The softest mode there has 65% of its kinetic energy on Ba, 25% on W and 10% on O.", "The displacements are unsettled and may be far off, and the sums at 50 to 200 K are less sure than the rest, since they rest on the longest waves, which the interpolation makes too soft.", "The dispersion's lines are in the reciprocal axes of the conventional cell, and run from Γ up to the wave that doubles the primitive cell. A point with * is interpolated, which is least sure for the lowest branches, and can make a real mode imaginary. At ζ = 0 the longitudinal modes have their shift for that direction. Here the interpolation may well make the lowest modes too soft.", "The remaining notes are on the crystal's structure and ground state.", "The crystal lies 66 meV per atom above another structure of this formula, one built by analogy with a form of Sr₃WO₆, in space group P1."]}, "run_times": {"this_property": ["r²SCAN single point (20 atoms, 4×4×4 k-mesh): 24 s on 4 vCPUs (AMD EPYC).", "r²SCAN single point, 106 runs: from 8 s (20 atoms, 4×4×4 k-mesh) to 4.4 min (160 atoms, 16 k-points) on 16 vCPUs, summing to 72 min.", "r²SCAN DFPT permittivity and Born charges with their ground state (20 atoms, 32 k-points, further k-points of its own for the field's response): 17 s on 16 vCPUs (AMD EPYC).", "phonopy, phonon spectrum and thermal properties from given force constants (20 atoms): 5 s on 4 vCPUs (AMD EPYC).", "phonopy, phonon density of states from given force constants (20 atoms): 2 s on 4 vCPUs (AMD EPYC).", "phonopy, phonon dispersion from given force constants (20 atoms): 2 s on 4 vCPUs (AMD EPYC).", "Together these used 19 vCPU-hours."]}}